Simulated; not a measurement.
{"material": "amorphous SiO₂/largely crystalline HfO₂ with an oxide layer of 75% Te and 25% Sr", "family": "dipole layers between amorphous silica and largely crystalline hafnia", "design": {"dopant": "Sr", "codopant": "Te", "share": 75}, "added_cations_1e14_per_cm2": {"Sr": 1.81, "Te": 5.44}, "method": "Learned potentials made this structure. NEP89 quenched the two films, and PET-MAD relaxed them, and then, with every mass set to 25 u, melted the middle of the stack at 5000 K, held it at 3200 K for 4.5 ps, cooled it to 1400 K in 9 ps and then to 100 K, and relaxed it. r²SCAN at 500 eV (PAW, Γ point, dipole correction) then relaxed it for up to 12 steps, towards 0.12 eV/Å. Atoms tagged 0 stayed where the potentials put them, and those tagged 2 moved as one body. The undoped stacks' and crystalline oxides' values were calculated beforehand in the DFT code, with the same PAW files. A threshold shift is the vacuum step of a blank, which is the same stack with a layer of HfO₂, less this stack's.", "check_against_measurements": "This method missed its check: for six elements, differences between mean shifts were 0.32 V off, where 0.25 was allowed and predicting no change gives 0.44. That supports a large change's direction, and not its size. The other quantities are unchecked. Measured with Sr alone, in other stacks: the most negative of five caps of unknown dose (Kirsch et al., Applied Physics Letters, 2008), whose shifts were 0.25 to 0.6 V in size (Sivasubramani et al., VLSI Symposium 2007). No measured shift was compared for Te.", "limits": "There is no silicon channel, gate metal or fixed charge, and the layer was put at the interface by hand. The potentials have no explicit long-range electrostatics. PET-MAD's energies favour large dipoles more than r²SCAN's do, so it probably exaggerates differences between layers. The slab's free faces can set its gap. The melt's height is fixed by an assumed volume for each oxide, which the added thickness mostly repeats.", "note": "This is one small glass. Its step scatters from glass to glass by 0.6 to 1.2 V, depending on the layer, so only the mean of many is a prediction. A state's shares are as the DFT code divides it among the atoms, and another division would give other shares.", "zero_of_the_shifts": "The blank only adds HfO₂ to HfO₂, which should shift nothing, yet its vacuum step lies 0.26 ± 0.05 V from that of the stack with no layer, for an unknown cause. So the zero of these shifts is unsure by about that much, and those from the blank were mostly more negative than the measured ones.", "threshold_shift_of_all_cells_V": {"mean": -0.873, "standard_error": 0.079, "cells": 127, "mean_from_the_stack_with_no_layer": -0.61}, "r2SCAN": {"vacuum_step_hafnia_less_silica_eV": 0.235, "slab_gap_eV": 2.519, "highest_filled_state_shares": {"O": 0.96, "Si": 0.0, "Hf": 0.04, "Te": 0.0, "Sr": 0.0}, "lowest_empty_state_shares": {"O": 0.45, "Si": 0.01, "Hf": 0.03, "Te": 0.51, "Sr": 0.0}, "threshold_shift_V": -1.526, "largest_force_left_eV_per_angstrom": 0.117, "dopants": {"Sr": {"effective_coordination_number": 5.36, "oxygen_bond_angstrom": 2.575, "share_of_its_oxygens_on_Si": 0.08, "share_of_its_oxygens_on_Hf": 1.0}, "Te": {"effective_coordination_number": 3.21, "oxygen_bond_angstrom": 1.922, "share_of_its_oxygens_on_Si": 0.11, "share_of_its_oxygens_on_Hf": 0.72}}, "Si_O_Si_bridges": 45, "oxygens_on_one_Si": 6, "O_O_bonds": 0}, "structure_from_the_learned_potentials": {"cell_angstrom": [10.5, 10.5, 30.0], "elements": "O Si O Si O O O Si Si Si Si O O O O O O O Si O O O O O O O O Si Si O O O Si Si Si Si O O O O O Si O Si Si O O Si O O O Si Si Si O O Si O O O O O O O O O O Si Si O O Si O O O Hf Hf O O O O Hf Hf O O Hf O O O Hf Hf O Hf O O O O O O Hf Hf Hf O Hf Hf O O O O O O O O O Hf Hf Hf O O O O Hf Hf O O O Hf O O Hf O Hf Hf O Hf O O O O Hf O O O O Te O O Te O O Te O Te Te Te O O Sr Sr O O O O O O O", "tags": "0001110010001000011100110010001011000011000011100001111111001111101111101221112211222212211111211122221112111111111222212222221111212121221222221111111111111111111111", "positions_angstrom": [[5.39, 8.342, 5.876], [2.246, 3.444, 5.96], [2.34, 6.485, 7.944], [2.221, 9.215, 11.564], [9.081, 5.29, 10.719], [2.721, 0.274, 11.268], [1.194, 2.421, 5.242], [0.856, 8.887, 6.459], [7.813, 4.476, 10.115], [4.861, 2.137, 6.575], [2.404, 6.354, 6.315], [0.125, 1.775, 7.568], [9.105, 9.967, 10.87], [1.341, 10.381, 6.021], [5.27, 7.155, 8.192], [6.27, 3.005, 6.587], [5.158, 4.375, 8.435], [3.258, 2.964, 10.098], [2.374, 1.826, 10.916], [6.057, 8.332, 15.039], [3.773, 2.955, 5.668], [7.704, 4.504, 8.47], [5.66, 4.735, 13.532], [9.948, 7.878, 14.523], [3.962, 6.274, 5.946], [1.108, 8.76, 8.056], [2.182, 8.276, 10.225], [6.443, 4.4, 7.439], [5.823, 9.786, 6.49], [7.312, 9.922, 5.901], [7.048, 0.528, 9.8], [1.628, 7.661, 5.72], [6.598, 9.524, 14.091], [5.383, 5.327, 12.07], [0.986, 2.712, 8.548], [5.941, 8.342, 9.047], [6.418, 5.698, 6.447], [5.719, 9.681, 8.119], [1.005, 9.115, 12.586], [3.39, 8.43, 12.394], [4.353, 1.982, 8.126], [0.433, 1.247, 6.064], [5.031, 0.62, 6.016], [8.786, 10.09, 6.454], [8.689, 0.002, 12.379], [5.138, 8.5, 10.429], [6.842, 3.103, 15.869], [1.553, 7.498, 8.958], [9.752, 8.802, 6.191], [9.444, 0.815, 5.602], [1.853, 4.984, 5.625], [2.447, 4.366, 12.274], [0.126, 5.166, 10.203], [4.936, 8.407, 12.014], [2.214, 2.735, 12.266], [5.543, 9.643, 12.848], [7.044, 1.776, 10.796], [5.634, 2.516, 10.493], [0.121, 3.906, 9.195], [8.699, 10.322, 8.069], [7.528, 8.384, 9.418], [6.503, 5.086, 10.906], [3.863, 4.972, 11.623], [0.336, 6.596, 9.5], [1.197, 1.711, 9.82], [2.088, 3.343, 7.559], [1.211, 5.018, 11.401], [8.174, 9.9, 9.521], [4.641, 3.038, 9.296], [5.552, 6.956, 12.493], [8.122, 2.942, 10.515], [5.295, 6.881, 6.59], [1.061, 2.374, 18.943], [7.837, 0.555, 24.753], [7.509, 9.305, 22.94], [4.884, 6.573, 18.389], [0.52, 9.792, 14.5], [1.062, 5.831, 18.826], [10.278, 0.56, 24.702], [4.98, 9.311, 22.744], [9.812, 7.922, 17.588], [2.301, 4.006, 19.306], [1.146, 4.055, 23.229], [2.586, 4.054, 24.755], [5.027, 7.559, 24.702], [8.982, 5.805, 24.329], [8.003, 1.098, 17.376], [7.837, 4.055, 24.758], [2.259, 2.305, 22.941], [5.299, 2.423, 20.549], [5.662, 6.276, 14.835], [9.012, 7.329, 20.534], [5.129, 3.341, 16.961], [5.722, 2.592, 18.628], [2.587, 0.554, 24.755], [1.247, 9.212, 19.033], [9.085, 10.066, 19.242], [0.742, 0.403, 21.023], [7.509, 2.306, 22.942], [3.731, 5.804, 24.33], [3.732, 9.303, 24.329], [6.396, 4.056, 23.23], [1.144, 4.205, 21.049], [7.386, 5.902, 20.521], [5.38, 9.358, 20.545], [2.259, 9.305, 22.94], [3.346, 2.451, 20.173], [9.956, 5.218, 14.077], [3.122, 3.555, 17.44], [6.35, 4.059, 21.091], [9.835, 0.519, 13.341], [3.29, 7.488, 17.575], [6.296, 0.644, 20.986], [9.82, 10.234, 16.119], [2.127, 0.695, 19.524], [1.145, 0.555, 23.23], [8.983, 2.305, 24.33], [10.278, 4.06, 24.699], [10.232, 2.312, 22.745], [8.956, 4.656, 20.253], [7.837, 7.555, 24.754], [1.146, 7.555, 23.227], [8.982, 9.305, 24.329], [2.586, 7.553, 24.753], [10.23, 9.314, 22.743], [10.23, 5.814, 22.744], [10.316, 9.062, 20.577], [1.044, 7.564, 21.137], [5.289, 5.424, 16.599], [0.016, 5.845, 20.607], [2.259, 5.804, 22.94], [1.334, 7.612, 17.761], [6.396, 7.555, 23.229], [1.2, 5.836, 16.099], [6.396, 0.554, 23.228], [3.759, 6.969, 14.855], [7.509, 5.804, 22.943], [10.278, 7.56, 24.7], [6.251, 7.562, 21.141], [3.732, 2.304, 24.331], [4.981, 2.311, 22.746], [5.027, 4.059, 24.702], [5.027, 0.556, 24.701], [4.98, 5.814, 22.745], [9.81, 5.161, 16.067], [7.504, 1.148, 12.23], [6.71, 0.321, 15.04], [8.987, 6.786, 13.389], [7.972, 9.226, 13.212], [3.917, 5.264, 19.443], [8.088, 1.719, 15.616], [6.781, 6.018, 18.734], [2.324, 1.968, 16.195], [1.951, 6.726, 14.451], [8.643, 9.467, 17.47], [4.194, 1.95, 15.768], [2.408, 4.826, 13.819], [9.541, 2.276, 20.291], [4.033, 9.454, 16.292], [1.654, 8.382, 15.729], [3.702, 10.29, 20.308], [2.678, 0.636, 17.53], [7.691, 6.322, 14.654], [9.983, 3.36, 16.204], [5.39, 8.557, 18.742], [2.075, 0.444, 14.915]]}, "structure_after_r2SCAN": {"cell_angstrom": [10.5, 10.5, 30.0], "elements": "O Si O Si O O O Si Si Si Si O O O O O O O Si O O O O O O O O Si Si O O O Si Si Si Si O O O O O Si O Si Si O O Si O O O Si Si Si O O Si O O O O O O O O O O Si Si O O Si O O O Hf Hf O O O O Hf Hf O O Hf O O O Hf Hf O Hf O O O O O O Hf Hf Hf O Hf Hf O O O O O O O O O Hf Hf Hf O O O O Hf Hf O O O Hf O O Hf O Hf Hf O Hf O O O O Hf O O O O Te O O Te O O Te O Te Te Te O O Sr Sr O O O O O O O", "tags": "0001110010001000011100110010001011000011000011100001111111001111101111101221112211222212211111211122221112111111111222212222221111212121221222221111111111111111111111", "positions_angstrom": [[5.39, 8.342, 5.876], [2.246, 3.444, 5.96], [2.34, 6.485, 7.944], [2.29, 9.227, 11.517], [9.095, 5.286, 10.712], [2.799, 0.276, 11.188], [1.194, 2.421, 5.242], [0.856, 8.887, 6.459], [7.826, 4.48, 10.11], [4.861, 2.137, 6.575], [2.404, 6.354, 6.315], [0.125, 1.775, 7.568], [9.171, 9.979, 10.823], [1.341, 10.381, 6.021], [5.27, 7.155, 8.192], [6.27, 3.005, 6.587], [5.158, 4.375, 8.435], [3.267, 2.99, 10.074], [2.411, 1.828, 10.892], [6.156, 8.387, 14.956], [3.773, 2.955, 5.668], [7.704, 4.504, 8.47], [5.756, 4.759, 13.487], [10.064, 7.984, 14.534], [3.962, 6.274, 5.946], [1.108, 8.76, 8.056], [2.248, 8.252, 10.2], [6.443, 4.4, 7.439], [5.823, 9.786, 6.49], [7.312, 9.922, 5.901], [7.057, 0.512, 9.811], [1.628, 7.661, 5.72], [6.721, 9.575, 14.023], [5.416, 5.347, 12.044], [0.986, 2.712, 8.548], [5.941, 8.342, 9.047], [6.418, 5.698, 6.447], [5.719, 9.681, 8.119], [1.054, 9.136, 12.505], [3.456, 8.49, 12.388], [4.353, 1.982, 8.126], [0.433, 1.247, 6.064], [5.031, 0.62, 6.016], [8.786, 10.09, 6.454], [8.804, 0.027, 12.341], [5.133, 8.538, 10.407], [7.085, 3.173, 15.728], [1.553, 7.498, 8.958], [9.752, 8.802, 6.191], [9.444, 0.815, 5.602], [1.853, 4.984, 5.625], [2.48, 4.352, 12.259], [0.14, 5.163, 10.206], [4.999, 8.445, 11.997], [2.255, 2.719, 12.246], [5.654, 9.683, 12.785], [7.072, 1.77, 10.795], [5.647, 2.492, 10.49], [0.121, 3.906, 9.195], [8.699, 10.322, 8.069], [7.531, 8.383, 9.412], [6.504, 5.09, 10.856], [3.891, 4.985, 11.617], [0.34, 6.601, 9.507], [1.221, 1.712, 9.808], [2.088, 3.343, 7.559], [1.246, 5.004, 11.375], [8.189, 9.895, 9.523], [4.661, 3.034, 9.299], [5.61, 6.983, 12.424], [8.13, 2.942, 10.482], [5.295, 6.881, 6.59], [1.392, 2.45, 18.81], [8.246, 0.616, 24.602], [7.918, 9.366, 22.788], [5.214, 6.654, 18.296], [0.732, 9.862, 14.458], [1.403, 5.886, 18.693], [10.687, 0.621, 24.551], [5.389, 9.372, 22.592], [10.126, 7.957, 17.496], [2.638, 4.072, 19.192], [1.556, 4.116, 23.077], [2.995, 4.115, 24.604], [5.436, 7.621, 24.55], [9.392, 5.866, 24.177], [8.208, 1.134, 17.272], [8.246, 4.116, 24.606], [2.669, 2.366, 22.789], [5.65, 2.47, 20.41], [5.814, 6.325, 14.76], [9.394, 7.404, 20.404], [5.374, 3.418, 16.83], [5.98, 2.64, 18.463], [2.996, 0.615, 24.603], [1.612, 9.286, 18.869], [9.445, 10.121, 19.114], [1.123, 0.468, 20.875], [7.918, 2.367, 22.79], [4.14, 5.865, 24.178], [4.141, 9.364, 24.177], [6.806, 4.118, 23.078], [1.519, 4.28, 20.913], [7.743, 5.948, 20.369], [5.755, 9.441, 20.414], [2.668, 9.366, 22.789], [3.684, 2.525, 20.04], [10.097, 5.338, 14.031], [3.372, 3.64, 17.277], [6.742, 4.093, 20.918], [9.955, 0.54, 13.295], [3.608, 7.522, 17.419], [6.693, 0.716, 20.818], [10.149, 10.311, 16.121], [2.486, 0.793, 19.397], [1.555, 0.616, 23.078], [9.392, 2.367, 24.179], [10.687, 4.121, 24.547], [10.641, 2.373, 22.593], [9.332, 4.732, 20.061], [8.247, 7.616, 24.603], [1.556, 7.616, 23.075], [9.391, 9.366, 24.178], [2.996, 7.615, 24.601], [10.64, 9.375, 22.591], [10.64, 5.875, 22.592], [10.697, 9.116, 20.454], [1.444, 7.632, 20.968], [5.549, 5.489, 16.522], [0.372, 5.914, 20.484], [2.668, 5.865, 22.789], [1.661, 7.651, 17.659], [6.806, 7.616, 23.077], [1.361, 5.905, 16.012], [6.805, 0.616, 23.077], [3.888, 6.859, 14.716], [7.919, 5.865, 22.791], [10.687, 7.621, 24.548], [6.639, 7.628, 20.971], [4.141, 2.365, 24.179], [5.391, 2.372, 22.595], [5.436, 4.12, 24.55], [5.437, 0.618, 24.549], [5.39, 5.875, 22.593], [9.988, 5.228, 16.013], [7.603, 1.162, 12.208], [6.893, 0.376, 14.95], [9.179, 6.914, 13.336], [8.084, 9.241, 13.143], [4.268, 5.318, 19.33], [8.288, 1.761, 15.541], [7.117, 6.085, 18.583], [2.587, 2.075, 16.059], [2.081, 6.735, 14.352], [8.962, 9.483, 17.397], [4.427, 2.09, 15.56], [2.428, 4.796, 13.798], [9.88, 2.347, 20.198], [4.259, 9.545, 16.233], [1.905, 8.409, 15.578], [4.096, 10.405, 20.158], [3.004, 0.774, 17.385], [7.829, 6.419, 14.503], [10.178, 3.434, 16.082], [5.708, 8.643, 18.604], [2.297, 0.5, 14.808]]}, "run_times": ["melt and quench of 2 cells with the learned potential PET-MAD, 64 runs (166 atoms): 2,461 to 4,590 s each on 4 vCPUs (AMD EPYC, Intel Xeon).", "r²SCAN relaxation, 128 runs (166 atoms): 135 to 1,340 s each on 16 vCPUs (AMD EPYC, Intel Xeon).", "HSE06 single point, 3 runs (166 atoms): 553 to 999 s each on 16 vCPUs (AMD EPYC, Intel Xeon)."]}